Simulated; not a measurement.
{"formula": "NiGa2Cl8", "space_group": "C2/c", "property": "magnetic ground state among collinear orders", "method": {"name": "r²SCAN+U+rVV10 (U = 2.4 eV on Ni)", "program": "dft", "known_error": "On oxides and halides with a U in our tests, it told rightly whether a magnet has a net moment or is an antiferromagnet in 158 of 184, missed measured ordered moments by 0.3 μB on average, and gave an order to 10 of 11 that really have none. Its competing phases and elements may have used one too. Put on one zero, their energies agreed within 0.13 meV per atom in nine of ten, but about one magnetic run in fifty ended in another state."}, "notes": ["The moments are spins alone, and a site's is that within a sphere whose radius is about 0.4 of its atom's shortest bond.", "A label such as Cl1 counts that element's sites, in the structure's order.", "In our tests on five chlorides and bromides, the gap in r²SCAN with a U was up to 1.5 eV too narrow."], "caution": "Some of these results are doubtful; see the notes after them.", "structure": {"cell": {"a": 16.853, "b": 7.423, "c": 11.56, "beta": 131.81}, "sites": [["Ni", "4e", 0, -0.0078, 0.25], ["Ga", "8f", 0.0881, 0.2533, 0.5358], ["Cl", "8f", 0.0735, 0.223, 0.1963], ["Cl", "8f", 0.0866, 0.248, 0.725], ["Cl", "8f", 0.1557, 0.0057, 0.5227], ["Cl", "8f", 0.1654, 0.4938, 0.5565]], "relaxed_in": "r²SCAN+U+rVV10 (U = 2.4 eV on Ni)", "starting_structure": "a calculated one from the Materials Project"}, "values": {"magnetic_order": "antiferromagnetic", "kind_of_order_is_decided_in_this_method": false, "net_moment_μB_per_formula_unit": 0.0, "site_moments_μB": {"Ni": [1.68, -1.68], "Cl1": [0.04, -0.04], "Cl2": [0.03, -0.03], "Cl3": [0.04, -0.04]}, "list_of_orders": [{"order": "the ground state's order (spins opposed in all of the Ni–Ni pairs at 5.78 Å and all at 7.24 Å)", "energy_meV_per_magnetic_atom": -0.3}, {"order": "spins opposed in none of the Ni–Ni pairs at 5.78 Å and all at 7.24 Å", "energy_meV_per_magnetic_atom": -0.3}, {"order": "spins opposed in half of the Ni–Ni pairs at 5.78 Å and all at 7.24 Å", "energy_meV_per_magnetic_atom": -0.2}, {"order": "spins opposed in all of the Ni–Ni pairs at 5.78 Å and half at 7.24 Å", "energy_meV_per_magnetic_atom": -0.2}, {"order": "parallel spins", "energy_meV_per_magnetic_atom": 0}]}, "ground_state": {"method": "r²SCAN+U+rVV10", "program": "dft", "energy_above_hull_meV_per_atom": 0}, "notes_on_the_results": {"notes": ["By their coarse meshes of k-points, the list's energies can be several meV off.", "The lowest orders that were compared lie within 1 meV per magnetic atom of each other, so in this method the crystal would order only below about 10 K, if at all, unless other pairs of spins couple more strongly.", "The magnetic order is undecided, since the lowest states are too close to rank with confidence. One of them has a net moment of 2.0 μB per formula unit, and the values are for another. Spins are opposed in all of the Ni–Ni pairs at 5.78 Å and in all at 7.24 Å. The spins form alternating (001) layers, 4.3 Å apart.", "This is the lowest state found from ten collinear starts. The list's distances and energies, per Ni, are from rougher runs with fewer k-points, on the structure relaxed from parallel spins. With the full k-points, and relaxed only where that promised a gain, this state lies 0.3 meV per Ni below parallel spins. Relaxing this order promised next to no gain, so its structure is the one to which the parallel start relaxed. In the rougher runs, an opposed order at −0.2 meV per Ni has a gap in r²SCAN+U+rVV10 that is 0.08 eV wider than parallel spins'. The list leaves out further states, from −0.2 up."]}}